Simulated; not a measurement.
{"subject": "Diffusion of one Cu adatom at an A step (with a square microfacet) of Zr(0001)", "series": ["Adatoms at an A step (with a square microfacet) of Zr(0001), in which the adatom changes", "Cu adatoms at an A step (with a square microfacet) of metals' close-packed faces, in which the substrate's metal changes"], "substrate": "The cell has Zr₁₀₈ and one adatom, in 9.55 × 22.64 Å at 90°, and is 26.0 Å high. It was cut from the hcp crystal (a = 3.185 Å in PBEsol, and r²SCAN+rVV10's c/a of 1.589), with close-packed rows along x, and its lowest 54 atoms are held. The slab is the vicinal (1 0 -1 8) face, whose straight steps have no kinks and lie only four or five rows apart. The clean slab was relaxed in each semilocal method, also from one random shake, which found nothing lower by over 0.02 eV. No other reconstruction was tried, whatever the real face does.", "method": {"PBEsol": "Plane-wave PAW in the DFT code, with a cutoff of 420 eV (the middle of a smooth one), 3 × 2 k-points shifted off Γ, Gaussian smearing of 0.15 eV extrapolated to zero, and a dipole correction. Sites and saddles were run without spin, unless a test of each found a lower magnetic state. Each site and saddle is converged to 0.03 eV/Å on DFT's own forces, and each saddle's DFT curvature along its path is negative or nearly zero, unless a doubt says otherwise. Forces had an SCF tolerance of 1e-6 eV an atom, which is looser than the default. Each energy had the default, and the program's search for lower electronic states. In a magnetic slab that search keeps the order of the slab's moments.", "r²SCAN+rVV10": "Converged in the same way at its own lattice constant (+1.5%), with a cutoff of 450 eV. PBEsol's points didn't give its barriers, so it had a search of its own, from those paths.", "RPBE": "Converged in the same way at its own lattice constant (+2.4%), with a cutoff of 420 eV. Its points began at PBEsol's, and it had no search of its own for other sites or paths.", "search": "The learned potential PET-MAD-S v1.6.0, corrected to this case's 57 PBEsol points, proposed the structures. From 21 unlike places it found 8 sites and traced 6 paths between sites, and 5 exchanges with one surface atom, of which DFT followed the lowest if it came within about 0.6 eV of the hops. Every energy here is DFT's, but which sites a saddle joins, and the stability of each point in other directions, rest on that corrected potential.", "left_out": "The energies have no zero-point or thermal part, and no spin–orbit coupling. The cell is neutral, and the surface has no defects but those named."}, "known_errors": ["Against 5 measured barriers along steps, r²SCAN+rVV10's median error is 35% (0.27 eV), and against 10 measured Ehrlich–Schwoebel barriers it is 0.15 eV (120% of their mean size), with 0.68 eV the worst. PBEsol's are 39% and 136%, and RPBE's 30% and 98%. Always guessing the median measured value would err by 18% and 0.05 eV (44%), so both miss our marks. It was noticed afterwards that one measured descent probably counts from a trap at the step's brink. Counted so, r²SCAN+rVV10's median error falls to 0.10 eV (85%), which still misses. Real steps have kinks, at which descent can be easier. On flat faces, mostly of metals, r²SCAN+rVV10's barriers have a median error of 26% against 87 measurements, which misses our mark of 20%.", "Against 26 measured adsorption energies of metal atoms, nearly all on metals, r²SCAN+rVV10's median error is 26% (0.53 eV; always guessing the measured median gives 15%), and it binds too strongly in 21. That misses our mark of 10%.", "A harder search from other starts, begun on another potential, was made for 7 random cases of this sort (1 slower one had not ended, and may do worse). It changed none of 27 barriers by over 0.03 eV, and 1 more had a value in only one of the searches. Rearranged structures are only met by chance, and it met one over 0.1 eV below the usual search's lowest in none of those cases.", "In 4 random cases at steps, one more layer with a finer k-mesh and more vacuum changed barriers by a mean of 0.02 eV (4% of their mean size) and at most 0.05 eV, and adsorption energies by a mean of 0.01 eV (1% or less of their mean size) and at most 0.01 eV. It changed one case's Ehrlich–Schwoebel barriers by more, from +0.09 to -0.06 eV by a hop, and from -0.07 to -0.16 by exchange. Wider terraces weren't tried. "], "meanings": "An adsorption energy is from the clean slab and the free atom, and is negative where the atom binds. The terrace's hop runs along the step, between the first and second rows behind the edge's own. A barrier for descending counts from the lowest site at the brink, or from the terrace's if the brink has none. An Ehrlich–Schwoebel barrier is the descent's saddle less that of the terrace's hop. In an exchange the adatom takes the place of an atom of the edge, and pushes it out to the step's foot. Exchange on the terrace and along the foot isn't covered, though on some (100) faces it is the terrace's easier move.", "doubts": ["Some of these results are doubtful; see the notes after them."], "energies_eV": {"barrier for hopping on the terrace": {"PBEsol": 0.095, "r²SCAN+rVV10": 0.072, "RPBE": 0.097}, "barrier for hopping along the step's foot": {"PBEsol": 0.403, "r²SCAN+rVV10": 0.398, "RPBE": 0.358}, "barrier for descending by a hop": {"PBEsol": 0.69, "r²SCAN+rVV10": 0.681, "RPBE": 0.526}, "Ehrlich–Schwoebel barrier, by a hop": {"PBEsol": 0.718, "r²SCAN+rVV10": 0.682, "RPBE": 0.54}, "barrier for descending by exchange": {"PBEsol": 0.209, "r²SCAN+rVV10": 0.351, "RPBE": 0.427}, "Ehrlich–Schwoebel barrier, by exchange": {"PBEsol": 0.237, "r²SCAN+rVV10": 0.351, "RPBE": 0.441}, "energy at the step's foot, from the terrace": {"PBEsol": -0.513, "r²SCAN+rVV10": -0.608, "RPBE": -0.398}, "adsorption energy at the step's foot": {"PBEsol": -4.357, "r²SCAN+rVV10": -4.371, "RPBE": -3.531}}, "agreement_between_methods": ["The barrier for hopping along the step's foot spans 0.045 eV among these 3 methods, or 12% of their mean size.", "The adsorption energy at the step's foot spans 0.840 eV among these 3 methods, or 21% of their mean size.", "Of descent by a hop and descent by exchange, descent by exchange is lower in PBEsol, r²SCAN+rVV10 and RPBE.", "They agree on the sign of each energy that more than one of them gives."], "rates_per_second": {"about": "At 25, 100, 250 and 400 °C, for crossing one copy of that saddle from the site that its barrier counts from, by transition-state theory with no tunnelling or recrossing. Every method takes PBEsol's prefactors, which treat the adatom alone, on a held slab, as a quantum harmonic oscillator. The prefactors haven't been checked against measurements, and an error of 0.1 eV in a barrier changes a rate 49-fold at 25 °C and 5.6-fold at 400 °C.", "hopping on the terrace": {"prefactor": "1.8e12, 1.8e12, 1.8e12, 1.8e12 (from vibrations of 2.3, 2.6 and 4.7 THz at the site, and 3.3 and 4.7 THz across the saddle)", "note": "The barrier is under 3 kT from 25 °C in r²SCAN+rVV10, and from 100 °C in PBEsol, and from 250 °C in RPBE. The motion is then no longer by separate hops, and the rate is only a scale.", "PBEsol": "4.6e10, 9.6e10, 2.2e11, 3.6e11", "r²SCAN+rVV10": "1.1e11, 2.0e11, 3.7e11, 5.3e11", "RPBE": "4.2e10, 9.0e10, 2.1e11, 3.5e11", "fastest_over_slowest": "2.6, 2.2, 1.7, 1.5"}, "hopping along the step's foot": {"prefactor": "3.1e12, 3.1e12, 3.1e12, 3.1e12 (from vibrations of 2.7, 3.3 and 4.2 THz at the site, and 2.5 and 4.9 THz across the saddle)", "PBEsol": "4.8e5, 1.1e7, 4.1e8, 3.0e9", "r²SCAN+rVV10": "5.8e5, 1.3e7, 4.5e8, 3.2e9", "RPBE": "2.8e6, 4.5e7, 1.1e9, 6.5e9", "fastest_over_slowest": "5.8, 4.1, 2.7, 2.2"}, "descending by a hop": {"prefactor": "2.2e12, 2.2e12, 2.2e12, 2.2e12 (from vibrations of 2.5, 2.5 and 4.8 THz at the site, and 3.1 and 4.5 THz across the saddle)", "PBEsol": "4.8e0, 1.1e3, 4.9e5, 1.5e7", "r²SCAN+rVV10": "6.8e0, 1.4e3, 6.0e5, 1.7e7", "RPBE": "2.8e3, 1.7e5, 1.9e7, 2.5e8", "fastest_over_slowest": "5.9e2, 1.6e2, 38, 17"}, "descending by exchange": {"prefactor": "1.8e12, 1.8e12, 1.8e12, 1.8e12 (assumed to be that for hopping on the terrace, so these rates may be tenfold off or more)", "PBEsol": "5.4e8, 2.8e9, 1.8e10, 5.0e10", "r²SCAN+rVV10": "2.1e6, 3.3e7, 7.7e8, 4.3e9", "RPBE": "1.1e5, 3.1e6, 1.4e8, 1.2e9", "fastest_over_slowest": "4.8e3, 8.8e2, 1.3e2, 43"}}, "sites_and_saddles_in_PBEsol": {"terrace site": {"nearest_neighbours_A": "2 Zr at 2.65, 1 Zr at 2.71", "distance_beyond_the_edge's_row_A": -4.55, "height_over_the_edge's_row_A": 1.95, "most_displaced_atom_of_the_slab": "Zr, by 0.06 Å", "adatom's_Hirshfeld_moment_muB": 0.0, "change_in_the_work_function_eV": -0.02, "atoms_around_the_adatom_A": "Cu 0.00 0.00 0.00; Zr 1.62 -0.45 -2.05; Zr -1.62 -0.45 -2.04; Zr 0.00 2.32 -1.40; Zr 0.00 -3.13 -2.46; Zr 3.16 2.33 -1.34; Zr -3.17 2.33 -1.34"}, "saddle on the terrace": {"energy_over_the_terrace_site_eV": 0.095, "nearest_neighbours_A": "1 Zr at 2.58, 1 Zr at 2.60, 1 Zr at 3.01", "distance_beyond_the_edge's_row_A": -3.92, "height_over_the_edge's_row_A": 1.92, "most_displaced_atom_of_the_slab": "Zr, by 0.18 Å", "adatom's_Hirshfeld_moment_muB": 0.0, "change_in_the_work_function_eV": -0.02, "adatom's_rough_share_of_the_motion_along_the_path": 0.94, "atoms_around_the_adatom_A": "Cu 0.00 0.00 0.00; Zr -0.71 -1.10 -2.22; Zr 1.01 1.81 -1.57; Zr -2.09 1.65 -1.40; Zr 2.45 -1.04 -2.01; Zr -0.62 1.32 -4.10"}, "site at the brink": {"energy_over_the_terrace_site_eV": 0.122, "nearest_neighbours_A": "1 Zr at 2.64, 2 Zr at 2.65", "distance_beyond_the_edge's_row_A": -1.73, "height_over_the_edge's_row_A": 1.95, "most_displaced_atom_of_the_slab": "Zr, by 0.08 Å", "adatom's_Hirshfeld_moment_muB": 0.0, "change_in_the_work_function_eV": 0.03, "atoms_around_the_adatom_A": "Cu 0.00 0.00 0.00; Zr -0.01 2.16 -1.51; Zr 1.61 -0.44 -2.05; Zr -1.62 -0.44 -2.05; Zr 3.18 2.09 -1.47; Zr -3.19 2.09 -1.47; Zr 0.00 -3.19 -2.58"}, "saddle of the descent by a hop": {"energy_over_the_terrace_site_eV": 0.813, "nearest_neighbours_A": "2 Zr at 2.61", "distance_beyond_the_edge's_row_A": 1.27, "height_over_the_edge's_row_A": 1.64, "most_displaced_atom_of_the_slab": "Zr, by 0.04 Å", "adatom's_Hirshfeld_moment_muB": 0.0, "change_in_the_work_function_eV": 0.07, "adatom's_rough_share_of_the_motion_along_the_path": 0.9, "atoms_around_the_adatom_A": "Cu 0.00 0.00 0.00; Zr -1.59 -0.84 -1.90; Zr 1.59 -0.84 -1.90; Zr 0.00 -3.39 -2.36; Zr -1.59 1.62 -3.74; Zr 1.60 1.62 -3.74"}, "saddle of the descent by exchange": {"energy_over_the_terrace_site_eV": 0.331, "nearest_neighbours_A": "1 Zr at 2.57, 1 Zr at 2.64, 1 Zr at 2.71, 1 Zr at 2.89", "distance_beyond_the_edge's_row_A": -0.71, "height_over_the_edge's_row_A": 0.94, "most_displaced_atom_of_the_slab": "Zr, by 1.45 Å, with its neighbours 1 Cu at 2.57, 1 Zr at 2.68, 1 Zr at 2.99, 1 Zr at 3.01 Å", "adatom's_Hirshfeld_moment_muB": 0.0, "change_in_the_work_function_eV": 0.02, "adatom's_rough_share_of_the_motion_along_the_path": 0.5, "atoms_around_the_adatom_A": "Cu 0.00 0.00 0.00; Zr 0.99 2.21 -0.84; Zr -1.36 -1.77 -1.40; Zr 1.83 -1.52 -1.30; Zr -2.72 0.77 -0.61; Zr -0.96 0.76 -2.98; Zr 3.66 0.88 -0.70; Zr 2.08 0.75 -3.24"}, "site at the step's foot": {"energy_over_the_terrace_site_eV": -0.513, "nearest_neighbours_A": "2 Zr at 2.64, 2 Zr at 2.86, 1 Zr at 3.02", "distance_beyond_the_edge's_row_A": 2.47, "height_over_the_edge's_row_A": -0.36, "most_displaced_atom_of_the_slab": "Zr, by 0.11 Å", "adatom's_Hirshfeld_moment_muB": 0.0, "change_in_the_work_function_eV": 0.03, "atoms_around_the_adatom_A": "Cu 0.00 0.00 0.00; Zr -1.61 0.00 -2.10; Zr 1.61 0.00 -2.10; Zr 1.57 -2.38 -0.18; Zr -1.58 -2.38 -0.17; Zr 0.00 2.66 -1.43; Zr 0.00 -2.68 -2.72"}, "saddle along the step's foot": {"energy_over_the_terrace_site_eV": -0.11, "nearest_neighbours_A": "1 Zr at 2.50, 2 Zr at 2.80", "distance_beyond_the_edge's_row_A": 3.43, "height_over_the_edge's_row_A": -0.51, "most_displaced_atom_of_the_slab": "Zr, by 0.24 Å", "adatom's_Hirshfeld_moment_muB": 0.0, "change_in_the_work_function_eV": 0.01, "adatom's_rough_share_of_the_motion_along_the_path": 0.74, "atoms_around_the_adatom_A": "Cu 0.00 0.00 0.00; Zr 0.00 -0.99 -2.30; Zr -1.58 1.75 -1.51; Zr 1.58 1.75 -1.51; Zr 0.00 -3.22 -0.29; Zr -3.15 -0.99 -2.05; Zr 3.15 -0.99 -2.06"}}, "clean_surface": {"work_function_eV": {"PBEsol": 3.89, "r²SCAN+rVV10": 3.81, "RPBE": 3.64}, "largest_Hirshfeld_moment_of_an_atom_muB": {"PBEsol": 0.0, "r²SCAN+rVV10": 1.02, "RPBE": 0.37}}, "free_atom": {"moment_muB": {"PBEsol": 1.0, "r²SCAN+rVV10": 1.0, "RPBE": 1.0}}, "notes_on_the_results": {"doubts": ["For the terrace site, saddle on the terrace and site at the brink, the program warned in RPBE that it couldn't confirm the electronic state as the lowest.", "The clean slab is magnetic in r²SCAN+rVV10 (up to 1.02 μB on an atom) and RPBE (up to 0.37 μB on an atom), but not in PBEsol. That magnetism may be an error of the functional, which its values then carry."]}, "run_times": ["r²SCAN+rVV10 relaxation of a bulk metal in the DFT code (2 atoms): 15 s on 8 vCPUs (AMD EPYC).", "r²SCAN+rVV10 relaxation of a clean slab (108 atoms): 445 s on one H100.", "PBEsol relaxation of a bulk metal in the DFT code (2 atoms): 10 s on 8 vCPUs (AMD EPYC).", "PBEsol relaxation of a clean slab, 2 runs (108 atoms): 20 to 35 s each on one H100.", "search for sites and paths on the learned potential PET-MAD-S v1.6.0 (109 atoms): 938 s on 8 vCPUs (AMD EPYC).", "PBEsol single points that steer the search in the DFT code, 7 runs (109 atoms): 12 to 26 s each on one H100.", "search for sites and paths on the learned potential PET-MAD-S v1.6.0, corrected to the DFT points so far, 9 runs (109 atoms): 349 to 1,469 s each on 8 vCPUs (AMD EPYC, Intel Xeon).", "PBEsol points that settle a minimum, and its search for lower states, in the DFT code, 4 runs (109 atoms): 44 to 84 s each on one H100.", "PBEsol points that settle a saddle, and its search for lower states, in the DFT code, 6 runs (109 atoms): 48 to 66 s each on one H100.", "PBEsol single point of a clean slab, with the search for lower states, in the DFT code (108 atoms): 33 s on one H100.", "PBEsol states of a free atom in the DFT code (1 atoms): 11 s on 8 vCPUs (AMD EPYC).", "PBEsol single points for the adatom's vibrations in the DFT code, 6 runs (109 atoms): 25 to 33 s each on one H100.", "r²SCAN+rVV10 single point of a clean slab, with the search for lower states, in the DFT code (108 atoms): 83 s on one H100.", "r²SCAN+rVV10 states of a free atom in the DFT code (1 atoms): 31 s on 8 vCPUs (AMD EPYC).", "r²SCAN+rVV10 points that settle a minimum, and its search for lower states, in the DFT code, 6 runs (109 atoms): 104 to 153 s each on one H100.", "r²SCAN+rVV10 points that settle a saddle, and its search for lower states, in the DFT code, 7 runs (109 atoms): 98 to 216 s each on one H100.", "r²SCAN+rVV10 single points that steer the search in the DFT code, 4 runs (109 atoms): 29 to 52 s each on one H100.", "RPBE relaxation of a bulk metal in the DFT code (2 atoms): 9 s on 8 vCPUs (AMD EPYC).", "RPBE relaxation of a clean slab, 2 runs (108 atoms): 68 to 99 s each on one H100.", "RPBE single point of a clean slab, with the search for lower states, in the DFT code (108 atoms): 57 s on one H100.", "RPBE states of a free atom in the DFT code (1 atoms): 11 s on 8 vCPUs (AMD EPYC).", "RPBE points that settle a minimum, and its search for lower states, in the DFT code, 3 runs (109 atoms): 86 to 127 s each on one H100.", "RPBE points that settle a saddle, and its search for lower states, in the DFT code, 5 runs (109 atoms): 76 to 163 s each on one H100."]}